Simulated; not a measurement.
{"formula": "CuAs2O4", "space_group": "P4_2/mbc", "property": "barrier to an ion's migration", "of": {"ion": "Cu", "charge": 2, "mechanism": "vacancy", "path": "the easiest that leads in all three directions"}, "method": {"name": "r²SCAN in a supercell, on paths from nudged elastic bands in the learned potential PET-OMat", "program": "The DFT code, with UPET 0.3.1 and ASE 3.30 for the paths", "known_error": ""}, "notes": ["The barrier is the least energy, above the lowest form of one isolated vacancy, at which the hops that were found join into one network in three directions. The energy to make the vacancy, its binding to other defects, and zero-point motion are left out.", "The supercell has 56 atoms and repeats every 10.3 Å, with the crystal's lattice held. The vacancy is made by removing Cu²⁺, against a uniform background charge, so no polaron goes with it.", "The potential's own figures come from structures that the learned potential PET-OMat relaxed and DFT didn't. The potential was trained on PBE, and has no notion of charge.", "Within one search, any second potential only recalculates the energies, with no atom moved, and its figures aren't given here.", "The search follows a limited number of forms and hops, and can miss a lower path.", "Fixed settings of the search for hops, unless a run says otherwise: BFGS relaxes the defect's forms to 0.015 eV/Å or for 150 steps, whichever comes first. Each hop is first relaxed halfway along, in up to 5 of the roomiest ways past the atoms in between. Only hops that may bear on a barrier, and a few more, get a band, by one of those ways. Another way gets one only if its middle lies below that band's top, so a lower way can be missed. A band starts with 5 to 9 images between its ends, and has springs of 1 eV/Å² and the improved tangent. FIRE moves it to 0.3 eV/Å or for 25 steps, and then, with its top image climbing and looser limits for the others, to 0.04 eV/Å or for 80 steps. A band that passes a resting place is split there. A top image that hasn't settled is then moved on its own, by BFGS. A hop is given up if its ends relax to other places, if over 0.12 eV/Å is left on its top image, or if an atom jumps over 2.2 Å between images. In a larger cell BFGS relaxes each form and saddle to 0.01 eV/Å or for 110 steps, with a saddle kept from moving along its unstable mode, or along its band if none is found. It counts as lost there if its fastest atom's distance to one of its 4 nearest neighbours changes by over 0.3 Å. Any band still running 120 minutes into the search is stopped, and so is any relaxation at 180 minutes.", "Fixed settings of the denser bands in PET-OMat: up to 12 hops that still have no saddle, and may decide the easiest path or the barrier that was asked for, get such bands from two starts, and keep the lower. Those have 7 to 35 images between their ends, whatever number the run has set, and springs of 5 eV/Å². FIRE moves them whole for up to 250 steps, and only then do their top images climb, by BFGS. They are given up 220 minutes into the search, and in this potential the search's other two limits on time are 180 minutes longer than usual.", "Fixed settings of DFT's correction of a hop: it takes up to 10 quasi-Newton steps, which start from the potential's force constants and move no atom over 0.2 Å. They end once the next is predicted to change the energy by under 0.02 eV, or 0.06 after the last that is allowed, and that change is added. A saddle whose first forces reach 0.15 eV/Å (rms) is also tested by a step off it, if any step is left.", "The remaining notes are on the crystal's structure and ground state.", "r²SCAN can choose the wrong magnetic order, or give one to a crystal that really has none."], "caution": "Some of these results are doubtful; see the notes after them.", "structure": {"cell": {"a": 8.683, "c": 5.543}, "sites": [["Cu", "4d", 0, 0.5, 0.25], ["As", "8h", 0.1587, 0.2035, 0], ["O", "8g", 0.2047, 0.7047, 0.25], ["O", "8h", 0.1222, 0.4039, 0]], "relaxed_in": "r²SCAN", "starting_structure": "a measured one from the Crystallography Open Database"}, "values": {"barrier_in_all_three_directions_eV": 3.08, "hops_calculated_in_DFT": [{"between": "two Cu sites", "length_Å": 6.14, "direction": "along ⟨110⟩", "saddle_above_the_lowest_form_eV": 3.08}], "neighbours_of_the_moving_ion": {"at_the_limiting_saddle": "2 O at 2.00 to 2.09 Å and 1 As at 2.18 Å", "nearest_other_atom_there": "As at 2.79 Å", "nearest_O_there_had_they_not_moved": "2.00 to 2.21 Å", "nearest_O_when_it_is_on_its_lattice_site": "4 at 1.93 Å"}, "by_the_learned_potential_alone": {"barrier_in_all_three_directions_without_size_correction_eV": null, "energies_along_the_limiting_hop_without_size_correction_eV": [0.0, 0.21, 1.71, 2.35, 2.21, 2.06, 2.28, 2.39, 1.83, 0.31, 0.02], "limiting_hop_bows_by_Å": 2.6}}, "ground_state": {"method": "r²SCAN", "program": "dft", "energy_above_hull_meV_per_atom": 0, "magnetic_order": "ferromagnetic"}, "notes_on_the_results": {"notes": ["In PET-OMat the perfect supercell is slightly unstable: relaxed from small random shifts, its atoms end up to 0.35 Å from their sites, and its energy falls by 0.8 meV per atom, or 0.04 eV in all. The hops are those of the distorted supercell, with one of each kind standing for the rest, though sites that should be alike differ by 0.02 eV.", "The path also needs 1 other kind of hop, with a lower saddle, which this calculation left to the potential. The search tries no hop longer than 6.3 Å, and the 3.08 eV hop is nearly that long, so it may have missed a lower path. As the potential relaxes it, the path of the 3.08 eV hop bows 2.6 Å, so there may be other ways between its ends, which weren't followed.", "The barrier isn't corrected for the strain between the defect and its periodic copies, which is often worth 0.1 eV. The potential's correction, from a cell of 224 atoms (16.5 Å), wasn't applied, since not every form and saddle could be followed into that cell. By a sum over point charges, the charge's interaction with its copies makes the barrier too high by about 0.7 eV divided by the static permittivity, which wasn't calculated.", "In the potential, and before any correction for the cell's size, the limiting hop has a resting place on the way, 0.33 eV below the saddle.", "The supercell's net moment is 7.0 μB with the vacancy at rest, and 5.0 at the saddle, where the moving Cu has 0.0. Each was started from one pattern of spins, and other states of the spins or orbitals, which weren't searched, could shift the barrier.", "On the potential's vacancy and saddle, r²SCAN found forces of 0.95 eV/Å (rms). Relaxing them in r²SCAN moved atoms by up to 0.27 Å. That took 4 steps for the vacancy and 3 steps for the saddle.", "Of 2 candidate hops, the potential has a finished band for each. With no correction for the cell's size, it has the limiting hop's top at 2.39 eV. The lowest hop that this calculation left to the potential is one of 2.77 Å along c, with its top at 0.83 eV.", "The easiest path, which crosses the crystal along c, takes 1.00 eV, by a calculation that rests partly on structures which only the potential relaxed.", "The potential's own barrier has no value, since the top of a hop that may decide the barrier changes from 0.83 to 0.67 eV between supercells of 56 and 224 atoms. Taken as they stand, its energies give 2.39 eV in this supercell. PET-OMat takes no spins as input, and learned mostly from parallel ones.", "The remaining notes are on the crystal's structure and ground state.", "Without a U, the gap in r²SCAN of a compound with moments on an open d shell can be several times too narrow."]}, "run_times": {"this_property": ["The learned potential PET-OMat, relaxations and nudged elastic bands for a vacancy's hops, then single points of the smaller cell in MACE-MPA-0 (55 atoms, at least 2 paths, minima and saddles relaxed again with 223 atoms): 11 min on 16 vCPUs (AMD EPYC).", "The learned potential PET-OMat, finite-difference Hessian to precondition DFT's steps, 2 runs (55 atoms): 33 to 50 s each on 4 vCPUs (AMD EPYC).", "r²SCAN single point, 10 runs (55 atoms, 1 k-point, spin-polarised, charged cell): 25 to 38 s each on 4 vCPUs (AMD EPYC), summing to 5.2 min.", "Together these used 3.5 vCPU-hours."]}}